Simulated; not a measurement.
{"formula": "MgCu15Zn4", "space_group": "P4/mmm", "property": "Bader charges", "method": {"name": "r²SCAN, with Bader's analysis of the density", "program": "our DFT code", "known_error": "In our tests on over 100 crystals, our DFT code's and VASP's mean charges of an element differed by 0.01 e in the median, and by about 0.3 e at most, in perchlorates, where our DFT code's match a calculation with all the electrons."}, "notes": ["Sites are numbered by element in the order of the structure's list, and are given only where an element's atoms differ by 0.05 e or more.", "A Bader charge is not an oxidation state: in a salt it's usually smaller, and in an alloy it also counts how the atoms share the space.", "Our own script averages the atoms' charges, and gives any maximum of the density on a bond between two like atoms of a non-metal or metalloid to those atoms.", "Electrons between the atoms, as in an electride, count as an atom's unless the density has a maximum there."], "values": {"mean_charges_e": {"Mg": 1.58, "Cu": -0.17, "Zn": 0.23}, "charges_of_unlike_sites_e": {"Cu1": -0.57, "Cu2": -0.08, "Cu3": -0.08, "Cu4": -0.07, "Cu5": -0.29, "Cu6": -0.08}, "mean_basin_volumes_Å3": {"Mg": 5.1, "Cu": 12.7, "Zn": 11.7}}, "structure": {"cell": {"a": 3.653, "c": 18.138}, "sites": [["Mg", "1a", 0, 0, 0], ["Cu", "1c", 0.5, 0.5, 0], ["Cu", "2e", 0, 0.5, 0.5], ["Cu", "2h", 0.5, 0.5, 0.2039], ["Cu", "2h", 0.5, 0.5, 0.4013], ["Cu", "4i", 0, 0.5, 0.1051], ["Cu", "4i", 0, 0.5, 0.3025], ["Zn", "2g", 0, 0, 0.2037], ["Zn", "2g", 0, 0, 0.4013]], "relaxed_in": "r²SCAN", "starting_structure": "a calculated one from the Alexandria database"}, "ground_state": {"method": "r²SCAN", "program": "our DFT code", "energy_above_hull_meV_per_atom": 14, "magnetic_order": "none"}, "run_times": {"this_property": ["Our DFT code, r²SCAN single point with Bader charges (20 atoms, 900 k-points): 55 s on 16 vCPUs (Intel Xeon)."]}}